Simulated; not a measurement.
{"formula": "CsRb5Br6", "space_group": "C2/m", "property": "band gap", "method": {"name": "HSE06, without phonons or spin–orbit coupling, but for the values that name the coupling", "program": "dft"}, "notes": ["The change that spin–orbit coupling makes to the gap is from HSE06 made self-consistent with it."], "structure": {"cell": {"a": 8.469, "b": 14.663, "c": 8.463, "beta": 109.5}, "sites": [["Cs", "2a", 0, 0, 0], ["Rb", "2d", 0, 0.5, 0.5], ["Rb", "4g", 0, 0.3327, 0], ["Rb", "4h", 0, 0.1642, 0.5], ["Br", "4i", 0.2582, 0, 0.7458], ["Br", "8j", 0.2432, 0.3286, 0.7443]], "relaxed_in": "r²SCAN+rVV10", "starting_structure": "a calculated one from the Alexandria database"}, "values": {"band_gap_eV": 5.52, "gap_type": "direct", "valence_top_at": "Γ", "conduction_bottom_at": "Γ", "least_direct_gap_eV": 5.52, "band_gap_with_spin_orbit_eV": 5.35, "least_direct_gap_with_spin_orbit_eV": 5.35}, "ground_state": {"method": "r²SCAN+rVV10", "program": "dft", "energy_above_hull_meV_per_atom": 13, "band_gap_eV": 4.84, "magnetic_order": "none"}, "notes_on_the_results": {"on_the_method": {"known_error": "In our tests on ten ionic halides to which it gave 4 to 6 eV, HSE06 was 1.1 to 2.6 eV narrower than the measured band gap."}}, "run_times": {"this_property": ["HSE06 single point with band energies, 2 runs (12 atoms): 9 s (18 k-points, bands at 4 k-points) and 9 s (8 k-points, bands at 3 k-points) on 16 vCPUs.", "r²SCAN+SOC single point with band energies (12 atoms, 18 k-points, with a search for the band edges over many further k-points): 11 s on 16 vCPUs (Intel Xeon).", "HSE06+SOC single point (12 atoms, 8 k-points): 67 s on 16 vCPUs (Intel Xeon).", "r²SCAN single point (12 atoms, 3×3×3 k-mesh): 12 s on 4 vCPUs (Intel Xeon).", "r²SCAN single point (12 atoms, 100 k-points): 4 s on 16 vCPUs (AMD EPYC).", "r²SCAN single point with band energies (12 atoms, 3×3×3 k-mesh, bands at 75 k-points): 6 s on 16 vCPUs (AMD EPYC).", "r²SCAN single point with band energies (12 atoms, 3×3×3 k-mesh, bands at 5 k-points): 9 s on 4 vCPUs (Intel Xeon).", "Together these used 30 vCPU-minutes."]}}